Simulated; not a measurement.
{"formula": "KCeGaS4", "space_group": "P2_1/m", "property": "refractive index and optical absorption", "method": {"name": "r²SCAN+rVV10 by independent particles, moved to HSE06's gap, without excitons, local fields, phonons or spin–orbit coupling", "program": "dft", "known_error": "In our tests on 54 crystals with direct gaps over 1.2 eV, it missed the refractive index measured below the gap by 3% on average, while Abbe numbers were about a quarter too high, and absorption near the edge was often only half the measured."}, "notes": ["The onsets share the error of HSE06's gap. In our three tests on gaps that end in an empty f level, HSE06 without spin–orbit coupling lay 0 to 1.1 eV above the measured optical gap.", "The remaining notes are on the crystal's structure and ground state.", "r²SCAN leaves the 4f electron of trivalent Ce at the Fermi level, which can make an insulator a metal. A partly filled 4f shell has several states in r²SCAN, and a calculation can end in one that is up to 0.1 eV per atom above the lowest."], "caution": "Some of these results are doubtful; see the notes after them.", "values": {"refractive_index_at_long_wavelengths": 2.66, "electronic_permittivity": 7.07, "refractive_index_at_589_nm": 2.91, "refractive_index_at_589_nm_by_polarisation": {"along b": 2.85, "at 4° from c": 2.81, "nearly perpendicular to the bc plane": 3.22}, "birefringence_at_long_wavelengths": 0.373, "birefringence_at_589_nm": 0.404, "abbe_number": null, "onset_of_direct_absorption_at_1_per_μm_eV": 1.27, "onset_above_band_gap_eV": 0.01, "onset_of_direct_absorption_at_10_per_μm_eV": 1.82, "direct_absorption_at_589_nm_per_μm": 17, "efficiency_of_an_ideal_solar_cell_0.5_μm_thick_by_direct_absorption_percent": 32.6}, "structure": {"cell": {"a": 6.483, "b": 6.508, "c": 8.616, "beta": 108.32}, "sites": [["K", "2e", 0.2468, 0.25, 0.4427], ["Ce", "2e", 0.2648, 0.25, 0.9429], ["Ga", "2e", 0.7257, 0.25, 0.8231], ["S", "2e", 0.9273, 0.25, 0.657], ["S", "2e", 0.9439, 0.25, 0.0855], ["S", "4f", 0.485, 0.5115, 0.7882]], "relaxed_in": "r²SCAN+rVV10", "starting_structure": "a calculated one from the Alexandria database"}, "ground_state": {"method": "r²SCAN+rVV10", "program": "dft", "energy_above_hull_meV_per_atom": 79, "magnetic_order": "none"}, "notes_on_the_results": {"notes": ["Every transition is moved up by 0.78 eV, which makes the least direct gap 1.26 eV, as in HSE06. That is also its band gap.", "The transition across r²SCAN+rVV10's least direct gap, at Γ, is weak: its Kane energy 2|p|²/m is 0.14 eV, as a mean over polarisations. No transition at that point up to 3.0 eV higher has a mean Kane energy of 1 eV.", "Some polarisation reaches 1 per μm at 1.26 eV, and at 1.72 eV all of them do, a spread of 0.46 eV. The first polarisation lies at 3° from a and the last perpendicular to the ab plane, 87° apart.", "Up to 8 eV, the mean ε₂, smoothed by 0.1 eV, has peaks of 6.4 at 2.4 eV and 8.7 at 7.4 eV.", "Light of 589 nm lies above the direct gap, so the index there is the real part of a complex one, which we haven't tested and which can change fast with the wavelength. The mean index doesn't rise from 656 nm to 486, where it is 2.97 and 2.41, so it has no Abbe number.", "Sunlight (AM1.5G) offers 37.3 mA/cm² above the band gap of 1.26 eV, of which a film 500 nm thick on a mirror, with no reflection at its front, absorbs 36.8. With only the radiative loss of a perfect absorber with that gap, a film's efficiency would be 32.6%. That is as uncertain as the absorption near the edge.", "The shift exceeds the gap that it corrects, so the strength of the absorption near the edge is uncertain. r²SCAN+rVV10 misplaces the f levels of Ce, so the transitions from or to them are unreliable.", "Spin–orbit coupling, which is left out, narrows the band gap by 0.09 eV, and may move the onsets by as much.", "The remaining notes are on the crystal's structure and ground state.", "In r²SCAN+rVV10, a gap as narrow as this crystal's is often half the real one, or less.", "Its Ce comes out tetravalent, with no moment, which is doubtful in a compound without N, O, F or Cl: in our tests Ce was trivalent in all 30 such compounds that had a gap and a measured structure, though most of their formulas ask for that. So the real crystal, if it exists, may have moments on Ce, and then a narrower gap or none, whatever the method's usual error."]}, "run_times": {"this_property": ["HSE06 single point with band energies (14 atoms, 54 k-points, bands at 7 k-points): 5.8 min on 16 vCPUs (Intel Xeon).", "r²SCAN+rVV10 single point with independent-particle optics (14 atoms, 96 k-points, 146 bands, k·p interpolation between the k-points): 26 s on 16 vCPUs (Intel Xeon).", "r²SCAN+rVV10 single point with independent-particle optics (14 atoms, 96 k-points, 1 k-point for the optics, 42 empty bands): 12 s on 16 vCPUs (AMD EPYC).", "Together these used 1.7 vCPU-hours."]}}